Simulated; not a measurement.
{"formula": "Mn2Fe3Cr(PO4)6", "space_group": "P1", "property": "band gap and magnetic moments under pressure", "method": {"name": "r²SCAN+U (U = 1.7 eV on Mn, 2.5 eV on Fe and 1 eV on Cr), from cells of slightly less and more volume with the shape and atoms relaxed, at 0 K", "program": "dft", "known_error": "In our tests of r²SCAN on nine mostly stiff crystals without moments, the gap's dE/d ln V was on average 1.0 eV from the measured one and its dE/dP 7 meV per GPa, though a soft crystal's error per GPa can be many times that, and those tests say nothing of a magnet's slopes."}, "notes": ["The remaining notes are on the crystal's structure and ground state.", "In our tests on oxides, the gap in r²SCAN with a U missed measured ones by 0.5 eV on average, and was about as often too wide as too narrow.", "r²SCAN+U can choose the wrong magnetic order, or give one to a crystal that really has none.", "With a U, an order of the d orbitals can distort a crystal far more than it really does."], "caution": "Some of these results are doubtful; see the notes after them.", "structure": {"cell": {"a": 8.367, "b": 8.392, "c": 8.523, "alpha": 118.92, "beta": 91.07, "gamma": 118.9}, "sites": [["Mn", "1a", 0, 0, 0], ["Mn", "1a", 0.4975, 0.0009, 0.5029], ["Fe", "1a", 0.1425, 0.6996, 0.8456], ["Fe", "1a", 0.3588, 0.2891, 0.6463], ["Fe", "1a", 0.8568, 0.2949, 0.1476], ["Cr", "1a", 0.6413, 0.7126, 0.3562], ["P", "1a", 0.0378, 0.793, 0.2462], ["P", "1a", 0.2526, 0.5029, 0.4549], ["P", "1a", 0.451, 0.2103, 0.9645], ["P", "1a", 0.5518, 0.7856, 0.0385], ["P", "1a", 0.7506, 0.4963, 0.5399], ["P", "1a", 0.9568, 0.1944, 0.7451], ["O", "1a", 0.0407, 0.8309, 0.0831], ["O", "1a", 0.0907, 0.3219, 0.2617], ["O", "1a", 0.1127, 0.1681, 0.6789], ["O", "1a", 0.1947, 0.6306, 0.612], ["O", "1a", 0.2359, 0.9652, 0.4023], ["O", "1a", 0.2467, 0.0353, 0.9499], ["O", "1a", 0.3239, 0.3928, 0.5028], ["O", "1a", 0.3901, 0.8101, 0.9998], ["O", "1a", 0.4144, 0.6793, 0.4308], ["O", "1a", 0.4382, 0.1702, 0.7672], ["O", "1a", 0.4944, 0.4325, 0.1214], ["O", "1a", 0.5157, 0.5683, 0.8877], ["O", "1a", 0.5733, 0.8282, 0.24], ["O", "1a", 0.5899, 0.3153, 0.5554], ["O", "1a", 0.6018, 0.1742, 0.0089], ["O", "1a", 0.6816, 0.6149, 0.4954], ["O", "1a", 0.7534, 0.9655, 0.0558], ["O", "1a", 0.7553, 0.0157, 0.5886], ["O", "1a", 0.8215, 0.3866, 0.3881], ["O", "1a", 0.8788, 0.8141, 0.3185], ["O", "1a", 0.9104, 0.6808, 0.7344], ["O", "1a", 0.9482, 0.1622, 0.9124], ["O", "1a", 0.9923, 0.415, 0.8073], ["O", "1a", 0.9969, 0.5676, 0.1686]], "relaxed_in": "r²SCAN+U (U = 1.7 eV on Mn, 2.5 eV on Fe and 1 eV on Cr)", "starting_structure": "a calculated one from the Materials Project"}, "values": {"gap_slope_with_pressure_meV_per_GPa": null, "gap_slope_with_log_volume_eV": null, "least_direct_gap_slope_with_log_volume_eV": null, "log_moment_slope_with_log_volume": 0.17, "hydrostatic_bulk_modulus_GPa": 132}, "ground_state": {"method": "r²SCAN+U", "program": "dft", "energy_above_hull_meV_per_atom": 49, "band_gap_eV": 0.17, "magnetic_order": "ferrimagnetic", "kind_of_order_is_decided_in_this_method": false}, "notes_on_the_results": {"notes": ["With 1% less and more volume (steps of 0.01 in ln V), and the shape and atoms relaxed, in the same magnetic order, the pressure changes by +1.34 and −1.29 GPa, which is a bulk modulus of 132 GPa. Each 1% of volume changes a by 0.38%, b by 0.38% and c by 0.28%, and the angles too.", "The r²SCAN+U gap changes by −26 meV when squeezed and by −3 meV when stretched. Those make no single slope. The squeezed side alone gives a dE/d ln V of 2.64 eV and the stretched side −0.31, and neither counts as a result.", "The least direct gap changes by −26 meV when squeezed and by +13 meV when stretched. Those make no single slope. The squeezed side alone gives a dE/d ln V of 2.64 eV and the stretched side 1.27, and neither counts as a result.", "The integral of the spin density's size, which is 0.73 μB per atom, changes by −0.16% when squeezed and by +0.18% when stretched, so d ln m/d ln V is 0.17. The net moment doesn't change.", "The remaining notes are on the crystal's structure and ground state.", "The crystal's relaxation began in space group R3 with 36 atoms in the primitive cell, and didn't keep that symmetry.", "The magnetic order is undecided, since the lowest states are too close to rank with confidence."]}, "run_times": {"this_property": ["r²SCAN+U relaxation in a fixed cell, 11 runs (36 atoms, 5×5×5 k-mesh, spin-polarised): from 3.0 min (2 steps) to 11 min (8 steps) on 16 vCPUs (AMD EPYC), summing to 78 min.", "r²SCAN+U single point with band energies, 3 runs (36 atoms, 5×5×5 k-mesh, spin-polarised): from 4.0 min (bands at 231 k-points) to 4.5 min (bands at 230 k-points) on 16 vCPUs (AMD EPYC), summing to 13 min.", "Together these used 24 vCPU-hours."]}}